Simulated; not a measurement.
{"formula": "W2Cr", "space_group": "Cmcm", "property": "electric field gradients and quadrupole couplings", "method": {"name": "r²SCAN", "program": "dft", "known_error": "In our tests on 74 crystals, 83 quadrupole couplings of various elements lay typically 10% from the measured ones, and within 25% four times in five, though small ones can be far off."}, "notes": ["The gradients are for atoms at rest. Vzz is the tensor's principal value of largest size. A coupling is the size of eQVzz/h, for the isotope's tabulated quadrupole moment Q (Stone, IAEA, INDC(NDS)-0833, 2021). A site's number counts its element's sites in the structure's order.", "Spin–orbit coupling is left out, which can move the gradients at and beside W. In our tests it moved some heavy elements' by next to nothing, and Bi's in Bi₂Se₃ by over half.", "We haven't compared a gradient at W1 and W2 with measurement, so the known error doesn't cover it.", "The remaining notes are on the crystal's structure and ground state.", "r²SCAN puts the magnetic metals Cr, Fe and Co too low in energy beside many of their compounds, so one that has been made can seem unstable, most of all where that element is among its competing phases."], "caution": "Some of these results are doubtful; see the notes after them.", "structure": {"cell": {"a": 3.076, "b": 12.966, "c": 4.358}, "sites": [["W", "4c", 0, 0.0788, 0.25], ["W", "4c", 0, 0.7517, 0.25], ["Cr", "4c", 0, 0.4183, 0.25]], "relaxed_in": "r²SCAN", "starting_structure": "a calculated one from the Alexandria database"}, "values": {"sites": {"W1": {"Vzz_1e21_V_per_m2": -4.23, "asymmetry": 0.27}, "W2": {"Vzz_1e21_V_per_m2": 4.44, "asymmetry": 0.44}, "Cr": {"Vzz_1e21_V_per_m2": -0.61, "asymmetry": 0.66, "Vzz_axis": "along c", "isotope": "53Cr", "quadrupole_coupling_size_MHz": 2.22, "highest_NQR_line_MHz": 1.19}}}, "ground_state": {"method": "r²SCAN", "program": "dft", "energy_above_hull_meV_per_atom": 144, "magnetic_order": "none"}, "notes_on_the_results": {"notes": ["By Löwdin's projections, Cr's d orbitals hold 5.23 electrons, and dxy + dx²−y² − (dxz + dyz)/2 − dz² is −0.03, with z along the axis of Vzz. These counts move charge from anions to cations, so they compare only between sites with like neighbours, and to about 0.03 electron. A positive imbalance makes Vzz more positive, but uneven p orbitals, which aren't counted, often outweigh it.", "At W1 and W2, a coarser mesh of k-points may change the gradient by up to a quarter, or by 0.04 × 10²¹ V/m² where it is small."]}, "run_times": {"this_property": ["r²SCAN single point with electric field gradients, 2 runs (6 atoms): 11 s (2,304 k-points) and 15 s (4,480 k-points) on 16 vCPUs (AMD EPYC).", "r²SCAN single point (6 atoms, 1,120 k-points): 22 s on 4 vCPUs (AMD EPYC).", "Together these used 8.4 vCPU-minutes."]}}